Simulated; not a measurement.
{"formula": "MgCd4S5", "space_group": "I-4", "property": "point defect", "of": {"defect": "N on S's site", "site": ["S", "8g", 0.0966, 0.8053, 0.7585]}, "method": {"name": "HSE06 supercell at one k-point, with the atoms held where r²SCAN+rVV10 left them after a search in PBEsol, and corrected for its size", "program": "VASP 6.6.1, with our DFT code for the band gap and the permittivities, and pydefect 0.10.1 for the correction", "known_error": "Only two deep acceptors' levels were checked, which were 0.06 and 0.13 eV deeper than measured; it binds localised holes less deeply than our study in r²SCAN, by up to 2 eV in the widest gaps."}, "notes": ["VASP then ran HSE06 on six of the defect's structures and on the perfect cell, with the atoms held. Those are the states that were stable in r²SCAN or might become so, and the hybrid hasn't tested any other charge. The valence-band top is the perfect cell's highest level, moved by r²SCAN's step from its k-point to the true top, and the gap of 2.6 eV is HSE06's by our DFT code.", "Only the nearest neighbours are listed, so longer bonds may be left out.", "The remaining notes are on the crystal's structure and ground state.", "The gap in r²SCAN+rVV10 is typically 20 to 30% too narrow, by our tests."], "caution": "Some of these results are doubtful; see the notes after them.", "structure": {"cell": {"a": 9.181, "c": 5.81}, "sites": [["Mg", "2a", 0, 0, 0], ["Cd", "8g", 0.1005, 0.2981, 0.5008], ["S", "2c", 0, 0.5, 0.25], ["S", "8g", 0.0966, 0.8053, 0.7585]], "relaxed_in": "r²SCAN+rVV10", "starting_structure": "a calculated one, made by putting other elements into a structure from the Materials Project or the Crystallography Open Database and relaxing it with the learned potential PET-OMat"}, "values": {"host_band_gap_eV": 2.58, "stable_charges": [2, 1, -1], "further_charges_may_be_stable": true, "transition_levels": [{"charges": "+2/+1", "above_valence_band_eV": 0.47, "below_conduction_band_eV": 2.12}, {"charges": "+1/-1", "above_valence_band_eV": 0.75, "below_conduction_band_eV": 1.83}]}, "ground_state": {"method": "r²SCAN+rVV10", "program": "our DFT code", "energy_above_hull_meV_per_atom": 14, "magnetic_order": "none"}, "notes_on_the_results": {"notes": ["Charges from +3 to −1 were calculated, in a supercell of 50 atoms whose images lie 10.9 Å apart. There, at one mean-value k-point, away from Γ, VASP relaxed 19 defect structures with PBEsol, and then, with r²SCAN+rVV10, the best at each charge that the defect held. A relaxation stops, often at its first step in the second functional, once it is predicted to gain under 4 meV more in the first or 8 meV in the second, and that gain is counted. One that runs out of steps may have up to 50 meV left. The size correction (after Kumagai and Oba) uses a static permittivity of 8.2. Of two sites it is on the one that is lowest at a charge of −1, by 0.19 eV in PBEsol. Its other charges were started only there, and on another site its levels may differ.", "As the Fermi level rises through the gap, the defect's charge goes from +2 to +1, then −1. (+2/+1) lies 0.47 eV above the valence-band top and 2.12 eV below the conduction-band bottom. (+1/−1) lies 0.75 eV above the valence-band top and 1.83 eV below the conduction-band bottom. It takes more than one electron at once, but there the charge 0 lies 0.04 eV higher, so near that a negative U isn't shown.", "Counting from the valence-band top, the study from r²SCAN+rVV10's energies, in the same gap, has (+2/0) unsettled at 0.36 eV; (0/−1) at 0.81 eV. That study's energy at a charge of 0 isn't plain r²SCAN's, whose self-interaction tends to spread a carrier. The trapped hole's energy is taken from its orbital, as calculated in the same structure without that carrier.", "At a charge of −1, it has 1 Mg at 1.99 Å and 3 Cd at 2.17 Å, where S had 1 Mg at 2.44 Å and 3 Cd at 2.54 Å. At a charge of +1, it has 1 S at 1.77 Å, 1 Mg at 2.04 Å and 2 Cd at 2.25 Å, where S had 1 Mg at 2.44 Å and 3 Cd at 2.54 Å (of which 1 Cd is now 4.42 Å away), and lies 1.2 Å off the site, and one S atom has moved 1.2 Å towards the defect's site. At a charge of +2, with one unpaired electron and 88% of the atoms' spin on one N and one S, it has 1 S at 1.65 Å, 1 Mg at 2.14 Å and 2 Cd at 2.33 to 2.39 Å, where S had 1 Mg at 2.44 Å and 3 Cd at 2.54 Å (of which 1 Cd is now 4.55 Å away), and lies 1.3 Å off the site, and one S atom has moved 1.3 Å towards the defect's site.", "With self-interaction taken out, the study in r²SCAN traps a hole 0.81 eV from the valence-band top, at a charge of 0. Methods can differ by half an eV or more on such a carrier, even on one structure.", "HSE06 often makes so wide a gap too narrow, by a few tenths of an eV or, in the widest, by over 2 eV, so levels may lie further from one edge or both than is given, and one just inside the true gap may be missed."]}, "run_times": {"this_property": ["Our DFT code, r²SCAN single point, 2 runs (10 atoms): 8 s (45 k-points) and 16 s (160 k-points) on 4 vCPUs (AMD EPYC).", "Our DFT code, r²SCAN single point with band energies, 2 runs (10 atoms, 45 k-points): 8 s (bands at 3 k-points) and 15 s (bands at 42 k-points) on 4 vCPUs (AMD EPYC).", "Our DFT code, HSE06 single point (10 atoms, 45 k-points): 36 s on 16 vCPUs (AMD EPYC).", "Our DFT code, r²SCAN single point with band energies (10 atoms, 5×5×5 k-mesh, bands at 4 k-points): 12 s on 4 vCPUs (AMD EPYC).", "Our DFT code, r²SCAN DFPT Γ-point phonons, permittivity and Born charges with their ground state (10 atoms, 81 k-points, further k-points of its own for the field's response): 50 s on 16 vCPUs (AMD EPYC).", "pydefect, finite-size charge corrections, 31 runs: 2 to 4 s each on 4 vCPUs, summing to 74 s.", "Its runs, timed or not, include those on the perfect crystal, and the semilocal search for the defect's structures."]}}